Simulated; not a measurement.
{"formula": "K3Sc2MoO6", "space_group": "C2/m", "property": "Bader charges", "method": {"name": "r²SCAN+U (U = 2.7 eV on Mo), with Bader's analysis of the density", "program": "our DFT code", "known_error": "In our tests on over 100 crystals, our DFT code's and VASP's mean charges of an element differed by 0.01 e in the median, and by about 0.3 e at most, in perchlorates, where our DFT code's match a calculation with all the electrons."}, "notes": ["A Bader charge is not an oxidation state: in a salt it's usually smaller, and in an alloy it also counts how the atoms share the space.", "Our own script averages the atoms' charges, and gives any maximum of the density on a bond between two like atoms of a non-metal or metalloid to those atoms.", "The remaining notes are on the crystal's structure and ground state.", "The gap in r²SCAN+U may be too narrow, but a U on Mo or W can also open a gap in a crystal that is really a metal.", "r²SCAN+U can choose the wrong magnetic order, or give one to a crystal that really has none."], "caution": "The crystal's structure or ground state is in some doubt; see the notes after the results.", "structure": {"cell": {"a": 5.585, "b": 9.671, "c": 6.351, "beta": 107.03}, "sites": [["K", "2a", 0, 0, 0], ["K", "4g", 0, 0.3353, 0], ["Sc", "4h", 0, 0.1668, 0.5], ["Mo", "2d", 0, 0.5, 0.5], ["O", "4i", 0.2215, 0, 0.6792], ["O", "8j", 0.229, 0.3309, 0.6796]], "relaxed_in": "r²SCAN+U (U = 2.7 eV on Mo)", "starting_structure": "a calculated one from the Alexandria database"}, "values": {"mean_charges_e": {"K": 0.81, "Sc": 2.06, "Mo": 1.86, "O": -1.4}, "mean_basin_volumes_Å3": {"K": 16.7, "Sc": 8.5, "Mo": 13.2, "O": 13.9}}, "ground_state": {"method": "r²SCAN+U", "program": "our DFT code", "energy_above_hull_meV_per_atom": 2, "magnetic_order": "antiferromagnetic"}, "notes_on_the_results": {"notes": ["The remaining notes are on the crystal's structure and ground state.", "The lowest calculated mixture of competing phases rests on the fitted energy of Mo, with which that metal's compounds are usually off by 0.1 eV for each of its atoms, and seldom by over 0.3. Alloys and other metal-rich compounds of Mo are left out in r²SCAN+U, and one of them might lower the mixture."]}, "run_times": {"this_property": ["Our DFT code, r²SCAN+U single point with Bader charges (24 atoms, 147 k-points, spin-polarised): 30 s on 16 vCPUs (Intel Xeon)."]}}